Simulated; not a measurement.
{"formula": "Ba3ZnNb2O9", "space_group": "P-3m1", "property": "point defect", "of": {"defect": "Ba on Zn's site"}, "method": {"name": "HSE06 supercell at one k-point, with the atoms held where r²SCAN left them after a search in PBEsol, and corrected for its size", "program": "VASP 6.6.1, with our DFT code for the band gap and the permittivities, and pydefect 0.10.1 for the correction"}, "notes": ["Charges from +2 to −2 were calculated, in a supercell of 90 atoms whose images lie 10.0 Å apart. There, at one mean-value k-point, away from Γ, VASP relaxed 19 defect structures with PBEsol, and then, with r²SCAN, the best at each charge that the defect held. A relaxation stops, often at its first step in the second functional, once it is predicted to gain under 4 meV more in the first or 8 meV in the second, and that gain is counted. One that runs out of steps may have up to 50 meV left. The size correction (after Kumagai and Oba) uses a static permittivity of 36 to 60 by axis.", "An electron that might trap itself beside it wasn't sought. This Ba has no valence electron left to give once the defect's charge is 0, so at +2 the further holes are on the host's atoms. Only the nearest neighbours are listed, so longer bonds may be left out.", "In such a compound of Nb, HSE06's gap may be too wide as well as too narrow, and the levels' depths err with it.", "The remaining notes are on the crystal's structure and ground state.", "In a wide-gap oxide of Ti, V, Nb, Ta, Mo or W, the gap in r²SCAN is typically 0 to 15% below the measured edge of absorption, by our tests."], "caution": "Some of these results are doubtful; see the notes after them.", "structure": {"cell": {"a": 5.789, "c": 7.11}, "sites": [["Ba", "1a", 0, 0, 0], ["Ba", "2d", "1/3", "2/3", 0.3352], ["Zn", "1b", 0, 0, 0.5], ["Nb", "2d", "1/3", "2/3", 0.8227], ["O", "3e", 0.5, 0, 0], ["O", "6i", 0.1722, 0.8278, 0.6757]], "relaxed_in": "r²SCAN", "starting_structure": "a calculated one from the Materials Project"}, "values": {"host_band_gap_eV": 4.35, "stable_charges": [2, 0], "transition_levels": [{"charges": "+2/0", "above_valence_band_eV": 1.5, "below_conduction_band_eV": 2.85}]}, "ground_state": {"method": "r²SCAN", "program": "our DFT code", "energy_above_hull_meV_per_atom": 0, "magnetic_order": "none"}, "notes_on_the_results": {"notes": ["VASP then ran HSE06 on four of the defect's structures and on the perfect cell, with the atoms held. Those are the states that were stable in r²SCAN or might become so, and the hybrid hasn't tested any other charge. The valence-band top is the perfect cell's highest level, moved by r²SCAN's step from its k-point to the true top, and the gap of 4.4 eV is HSE06's by our DFT code.", "As the Fermi level rises through the gap, the defect's charge goes from +2 to 0. (+2/0) lies 1.50 eV above the valence-band top and 2.85 eV below the conduction-band bottom. It takes more than one electron at once (negative U), and there the charge +1 lies 0.35 eV higher. No negative state was found to be stable in the gap.", "Counting from the valence-band top, the study from r²SCAN's energies, in the same gap, has (+2/0) at 1.50 eV.", "At a charge of 0, it has 6 O at 2.34 to 2.51 Å, where Zn had 6 O at 2.13 Å, and lies 0.4 Å off the site. At a charge of +2, it has 6 O at 2.39 to 2.79 Å, where Zn had 6 O at 2.13 Å, and lies 0.7 Å off the site, and one O atom has moved 1.5 Å away from the defect's site, and two O have formed a bond of 1.49 Å.", "At a charge of +2, HSE06 leaves a force of 1.2 eV/Å, net of any in the perfect cell, on an atom, so that state might gain up to some tenths of an eV by relaxing."], "on_the_method": {"known_error": "This sort of defect wasn't checked systematically, but donors' levels deeper than 0.1 eV were 0.3 eV from measured ones on average, and anion vacancies' 0.5 eV."}}, "run_times": {"this_property": ["Our DFT code, r²SCAN single point (15 atoms, 4×4×4 k-mesh): 7 s on 4 vCPUs (AMD EPYC).", "Our DFT code, HSE06 single point with band energies (15 atoms, 36 k-points, bands at 2 k-points): 39 s on 16 vCPUs (AMD EPYC).", "Our DFT code, r²SCAN single point with band energies (15 atoms, 100 k-points, bands at 4 k-points): 12 s on 4 vCPUs (AMD EPYC).", "Our DFT code, r²SCAN DFPT Γ-point phonons, permittivity and Born charges with their ground state (15 atoms, 4×4×4 k-mesh, further k-points of its own for the field's response): 24 s on 16 vCPUs (AMD EPYC).", "pydefect, finite-size charge corrections, 32 runs: 2 to 8 s each on 4 vCPUs, summing to 99 s.", "Its runs, timed or not, include those on the perfect crystal, and the semilocal search for the defect's structures."]}}